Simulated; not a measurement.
{"formula": "Ba2CuTaO6", "space_group": "Fm-3m", "property": "band gap and magnetic moments under pressure", "method": {"name": "r²SCAN, from cells of slightly less and more volume with the shape and atoms relaxed, at 0 K", "program": "dft", "known_error": "In our tests of r²SCAN on nine mostly stiff crystals without moments, the gap's dE/d ln V was on average 1.0 eV from the measured one and its dE/dP 7 meV per GPa, though a soft crystal's error per GPa can be many times that, and those tests say nothing of a magnet's slopes."}, "notes": ["The slopes leave out spin–orbit coupling, which can change them.", "The remaining notes are on the crystal's structure and ground state.", "r²SCAN can choose the wrong magnetic order, or give one to a crystal that really has none."], "caution": "Some of these results are doubtful; see the notes after them.", "structure": {"cell": {"a": 8.064}, "sites": [["Ba", "8c", 0.25, 0.25, 0.25], ["Cu", "4a", 0, 0, 0], ["Ta", "4b", 0.5, 0.5, 0.5], ["O", "24e", 0.253, 0, 0]], "relaxed_in": "r²SCAN", "starting_structure": "a calculated one from the Alexandria database"}, "values": {"gap_slope_with_pressure_meV_per_GPa": 22.6, "gap_slope_with_log_volume_eV": -3.44, "least_direct_gap_slope_with_log_volume_eV": null, "log_moment_slope_with_log_volume": -0.34, "hydrostatic_bulk_modulus_GPa": 152}, "ground_state": {"method": "r²SCAN", "program": "dft", "energy_above_hull_meV_per_atom": 36, "band_gap_eV": 0.91, "band_gap_with_spin_orbit_eV": 0.87, "magnetic_order": "antiferromagnetic"}, "notes_on_the_results": {"notes": ["With 2% less and more volume (steps of 0.02 in ln V), and the shape and atoms relaxed, in the same magnetic order, the pressure changes by +3.20 and −2.88 GPa, which is a bulk modulus of 152 GPa.", "The r²SCAN gap changes by +69 meV when squeezed and by −69 meV when stretched, so dE/d ln V is −3.44 eV and dE/dP is 22.6 meV per GPa.", "The least direct gap changes by +94 meV when squeezed and by −106 meV when stretched. Those make no single slope. The squeezed side alone gives a dE/d ln V of −4.69 eV and the stretched side −5.29, and neither counts as a result.", "The integral of the spin density's size, which is 0.18 μB per atom, changes by +0.64% when squeezed and by −0.73% when stretched, so d ln m/d ln V is −0.34.", "The remaining notes are on the crystal's structure and ground state.", "Without a U, the gap in r²SCAN of a compound with moments on an open d shell can be several times too narrow."]}, "run_times": {"this_property": ["r²SCAN relaxation in a fixed cell, 5 runs (20 atoms, 196 k-points, spin-polarised): from 17 s (1 step) to 31 s (3 steps) on 16 vCPUs (AMD EPYC), summing to 2.1 min.", "r²SCAN single point with band energies, 3 runs (20 atoms, 196 k-points, spin-polarised): from 16 s (bands at 29 k-points) to 23 s (bands at 23 k-points) on 16 vCPUs (AMD EPYC), summing to 56 s.", "Together these used 49 vCPU-minutes."]}}